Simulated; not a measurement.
{"formula": "ScCrV2O6", "space_group": "P1", "property": "phonon spectrum", "method": {"name": "harmonic phonons by finite displacements in r²SCAN+U", "program": "The DFT code for the forces and phonopy 4.13 for the interpolation, with our own scripts for the force constants and sums", "known_error": "In our tests of r²SCAN on magnetic insulators, mostly with a U, the highest optical frequency at Γ, without any longitudinal shift, was typically 1% from the measured one and at worst 35% (17 crystals), and the entropy, which lacks the spins' part, up to 22% too low (4)."}, "notes": ["The force constants are from frozen waves at 8 distinct wavevectors, on a superlattice that is at least 10 Å across.", "The LO–TO splitting is from Born charges and ε∞ found by perturbation theory with PBEsol+U, on the crystal as relaxed in PBEsol+U, with a U of 2.8 eV on Cr and 2.4 eV on V, so the longitudinal modes and the highest frequency are less sure than the rest.", "The optical frequencies at Γ are without the shift of the longitudinal modes.", "The sums over the modes are given whether or not the crystal survives to each temperature, and leave out anharmonicity, thermal expansion and the spins' part.", "An instability between the calculated wavevectors could be missed, as could a weak one to a uniform strain.", "The Debye temperature is that of a Debye spectrum with the same mean frequency, and can lie far from the usual one, which rests on the sound waves.", "The dispersion's lines are in the reciprocal axes of the conventional cell, and run from Γ up to the wave that doubles the primitive cell. A point with * is interpolated, which is least sure for the lowest branches, and can make a real mode imaginary. At ζ = 0 the longitudinal modes have their shift for that direction.", "Wavevectors q are in the reciprocal axes of the conventional cell.", "The remaining notes are on the crystal's structure and ground state.", "In our tests on oxides, the gap in r²SCAN with a U missed measured ones by 0.5 eV on average, and was about as often too wide as too narrow.", "r²SCAN+U can choose the wrong magnetic order, or give one to a crystal that really has none.", "With a U, an order of the d orbitals can distort a crystal far more than it really does."], "caution": "Some of these results are doubtful; see the notes after them.", "values": {"has_imaginary_modes": false, "highest_frequency_cm-1": 697, "optical_frequencies_at_gamma_cm-1": [218, 253, 262, 270, 280, 293, 300, 311, 342, 354, 360, 378, 388, 400, 413, 441, 453, 469, 479, 487, 503, 535, 558, 567, 573, 614, 661], "highest_longitudinal_frequency_at_gamma_cm-1": 690, "frequencies_at_zone_boundary_cm-1": {"q = (0, 1/2, 1/2)": [140, 162, 182, 192, 217, 225, 237, 241, 268, 295, 311, 325, 342, 366, 389, 400, 414, 427, 437, 466, 486, 489, 500, 517, 528, 552, 599, 631, 648, 660], "q = (1/2, 0, 0)": [141, 163, 178, 205, 219, 232, 235, 241, 269, 297, 309, 324, 343, 369, 383, 397, 411, 426, 451, 476, 482, 483, 506, 526, 534, 543, 602, 622, 652, 665], "q = (0, 1/2, 0)": [142, 155, 160, 176, 196, 223, 272, 298, 302, 307, 313, 336, 342, 353, 362, 379, 413, 416, 437, 453, 473, 489, 508, 525, 534, 553, 616, 629, 662, 667], "q = (1/2, 1/2, 0)": [143, 153, 163, 167, 208, 223, 282, 289, 301, 309, 326, 329, 341, 352, 353, 375, 413, 418, 437, 456, 476, 484, 487, 520, 527, 552, 614, 622, 676, 691], "q = (1/2, 0, 1/2)": [144, 153, 162, 172, 217, 226, 276, 284, 300, 306, 329, 335, 342, 346, 352, 366, 408, 430, 432, 459, 475, 488, 507, 516, 543, 561, 621, 633, 644, 674], "q = (1/2, 1/2, 1/2)": [145, 156, 181, 202, 209, 223, 242, 249, 271, 289, 323, 330, 345, 368, 385, 400, 412, 423, 446, 449, 479, 494, 515, 519, 525, 543, 611, 623, 636, 680], "q = (0, 0, 1/2)": [147, 151, 172, 177, 190, 228, 274, 290, 297, 308, 326, 336, 352, 361, 377, 378, 382, 392, 432, 450, 478, 488, 526, 552, 556, 562, 569, 598, 669, 696]}, "dispersion_cm-1": {"(ζ, 0, 0)": {"ζ = 0": [0, 0, 0, 221, 253, 264, 273, 280, 293, 300, 315, 345, 358, 367, 381, 393, 401, 413, 444, 457, 473, 480, 501, 535, 553, 566, 572, 614, 654, 679], "ζ = 1/4*": [91, 103, 169, 199, 207, 248, 254, 273, 292, 302, 314, 328, 346, 367, 379, 394, 406, 417, 445, 460, 478, 484, 506, 526, 547, 553, 584, 624, 657, 675], "ζ = 1/2": [141, 163, 178, 205, 219, 232, 235, 241, 269, 297, 309, 324, 343, 369, 383, 397, 411, 426, 451, 476, 482, 483, 506, 526, 534, 543, 602, 622, 652, 665]}, "(0, ζ, 0)": {"ζ = 0": [0, 0, 0, 220, 254, 265, 271, 286, 293, 300, 311, 345, 357, 360, 379, 394, 400, 415, 441, 466, 473, 479, 503, 535, 552, 567, 573, 614, 656, 682], "ζ = 1/4*": [85, 89, 157, 190, 224, 236, 252, 293, 301, 310, 318, 341, 347, 354, 378, 392, 402, 413, 438, 461, 476, 480, 502, 528, 548, 560, 588, 633, 653, 677], "ζ = 1/2": [142, 155, 160, 176, 196, 223, 272, 298, 302, 307, 313, 336, 342, 353, 362, 379, 413, 416, 437, 453, 473, 489, 508, 525, 534, 553, 616, 629, 662, 667]}, "(0, 0, ζ)": {"ζ = 0": [0, 0, 0, 221, 253, 262, 270, 280, 294, 300, 312, 353, 359, 376, 383, 390, 400, 413, 442, 453, 469, 483, 499, 535, 553, 567, 573, 611, 656, 683], "ζ = 1/4*": [82, 90, 143, 214, 220, 230, 261, 284, 298, 319, 327, 347, 351, 360, 376, 386, 390, 407, 434, 451, 471, 491, 517, 539, 554, 564, 571, 605, 663, 690], "ζ = 1/2": [147, 151, 172, 177, 190, 228, 274, 290, 297, 308, 326, 336, 352, 361, 377, 378, 382, 392, 432, 450, 478, 488, 526, 552, 556, 562, 569, 598, 669, 696]}}, "density_of_states": {"bin_width_cm-1": 40, "percent_of_modes": [0, 0, 1, 4, 7, 6, 6, 9, 10, 9, 8, 8, 8, 8, 2, 5, 5, 1]}, "mean_frequency_cm-1": 389, "mean_frequency_by_element_cm-1": {"Sc": 282, "Cr": 303, "V": 290, "O": 454}, "debye_temperature_of_the_mean_frequency_K": 746, "widest_gap_cm-1": 0, "zero_point_energy_meV_per_atom": 72.3, "vibrational_free_energy_meV_per_atom": {"50 K": 72, "100 K": 72, "200 K": 66, "298 K": 54, "600 K": -19, "1000 K": -170}, "vibrational_entropy_J_per_K_mol_atoms": {"50 K": 0.3, "100 K": 2.3, "200 K": 8.8, "298 K": 15.2, "600 K": 30.0, "1000 K": 42.1}, "isochoric_heat_capacity_J_per_K_mol_atoms": {"50 K": 1.1, "100 K": 5.3, "200 K": 13.8, "298 K": 18.5, "600 K": 23.0, "1000 K": 24.2}, "isochoric_specific_heat_at_298_K_J_per_g_K": 0.627, "mean_on_site_force_constant_N_per_m": {"Sc": 251, "Cr": 325, "V": 293, "O": 212}, "rms_displacement_along_one_axis_at_298_K_Å": {"Sc": 0.064, "Cr": 0.057, "V": 0.059, "O": 0.069}, "rms_displacement_along_one_axis_at_0_K_Å": {"Sc": 0.04, "Cr": 0.036, "V": 0.037, "O": 0.052}, "rms_displacement_by_axis_at_298_K_Å": {"Sc": {"a": 0.064, "b": 0.063, "c": 0.065}, "Cr": {"a": 0.057, "b": 0.057, "c": 0.057}, "V": {"a": 0.059, "b": 0.059, "c": 0.059}, "O": {"a": 0.069, "b": 0.068, "c": 0.071}}}, "structure": {"cell": {"a": 5.076, "b": 5.089, "c": 5.47, "alpha": 90.7, "beta": 117.23, "gamma": 119.34}, "sites": [["Sc", "1a", 0, 0, 0], ["Cr", "1a", 0.9767, 0.4901, 0.4682], ["V", "1a", 0.5745, 0.2934, 0.8683], ["V", "1a", 0.5851, 0.7991, 0.3888], ["O", "1a", 0.0801, 0.891, 0.6669], ["O", "1a", 0.0946, 0.6878, 0.1859], ["O", "1a", 0.4634, 0.575, 0.6787], ["O", "1a", 0.4947, 0.4118, 0.1834], ["O", "1a", 0.7668, 0.0966, 0.1741], ["O", "1a", 0.7726, 0.1966, 0.6693]], "relaxed_in": "r²SCAN+U (U = 1 eV on Cr and 1 eV on V)", "starting_structure": "a calculated one from the Alexandria database"}, "ground_state": {"method": "r²SCAN+U", "program": "dft", "energy_above_hull_meV_per_atom": 34, "magnetic_order": "antiferromagnetic"}, "notes_on_the_results": {"notes": ["The zone's boundary is listed only where a wave doubles the cell. The softest mode there has 36% of its kinetic energy on V, 28% on O, 19% on Sc and 16% on Cr.", "The spectrum has no gap wider than 6 cm⁻¹.", "The forces are those of its calculated antiferromagnetic order at 0 K.", "Its d or f orbitals are ordered, and how its modes split depends on which of their states the search found.", "The remaining notes are on the crystal's structure and ground state.", "The crystal's relaxation began in space group R3 with 10 atoms in the primitive cell, and didn't keep that symmetry.", "Against the structure on which the magnetic orders were first compared, the lowest one's relaxation strains the crystal by up to 1.2% and shifts atoms by up to 0.06 Å."]}, "run_times": {"this_property": ["r²SCAN+U single point, 280 runs (spin-polarised): from 20 s to 1.9 min (both of those: 20 atoms, 108 k-points) on 16 vCPUs, summing to 4.0 h.", "PBEsol+U single point, 4 runs (20 atoms, spin-polarised): from 14 s (24 k-points, light settings) to 38 s (60 k-points) on 4 vCPUs (AMD EPYC), summing to 98 s.", "PBEsol+U single point (20 atoms, 210 k-points, spin-polarised): 30 s on 16 vCPUs (AMD EPYC).", "PBEsol+U search for the lowest filling of the orbitals, 2 runs (20 atoms, 18 k-points, spin-polarised, light settings): 12 to 82 s each on 4 vCPUs (AMD EPYC).", "PBEsol+U relaxation (20 atoms, 60 k-points, spin-polarised, 7 steps): 25 s on 16 vCPUs (AMD EPYC).", "PBEsol+U single point with band energies, 2 runs (20 atoms, 210 k-points, spin-polarised): 22 s (bands at 44 k-points) and 56 s (bands at 133 k-points) on 16 vCPUs (AMD EPYC).", "PBEsol+U DFPT permittivity and Born charges with their ground state (20 atoms, 108 k-points, 144-point k-mesh for the field's response in a reduced basis, spin-polarised): 7.0 min on 16 vCPUs (AMD EPYC).", "phonopy, phonon spectrum and thermal properties from given force constants (10 atoms): 7 s on 4 vCPUs (AMD EPYC).", "phonopy, phonon density of states from given force constants (10 atoms): 4 s on 4 vCPUs (AMD EPYC).", "phonopy, phonon dispersion from given force constants (10 atoms): 2 s on 4 vCPUs (AMD EPYC).", "Together these used 67 vCPU-hours."]}}